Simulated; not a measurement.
{"formula": "YPt2Ga2", "space_group": "I4/mmm", "property": "electric field gradients and quadrupole couplings", "method": {"name": "r²SCAN", "program": "dft", "known_error": "These runs use's own PAW data, which differ from the ground state's."}, "notes": ["The gradients are for atoms at rest. Vzz is the tensor's principal value of largest size. A coupling is the size of eQVzz/h, for the isotope's tabulated quadrupole moment Q (Stone, IAEA, INDC(NDS)-0833, 2021).", "Spin–orbit coupling is left out, which can move the gradients at and beside Pt. In our tests it moved some heavy elements' by next to nothing, and Bi's in Bi₂Se₃ by over half.", "We haven't compared a gradient at Pt with measurement, so the known error doesn't cover it."], "caution": "Some of these results are doubtful; see the notes after them.", "values": {"sites": {"Y": {"Vzz_1e21_V_per_m2": 9.44, "asymmetry": 0.0}, "Pt": {"Vzz_1e21_V_per_m2": -18.1, "asymmetry": 0.0, "Vzz_axis": "along c (towards a neighbouring Pt)"}, "Ga": {"Vzz_1e21_V_per_m2": -2.88, "asymmetry": 0.0, "isotope": "69Ga", "quadrupole_coupling_size_MHz": 11.9, "highest_NQR_line_MHz": 5.96}}}, "structure": {"cell": {"a": 3.999, "c": 11.622}, "sites": [["Y", "2a", 0, 0, 0], ["Pt", "4e", 0, 0, 0.385], ["Ga", "4d", 0, 0.5, 0.25]], "relaxed_in": "r²SCAN", "starting_structure": "a calculated one from the Alexandria database"}, "ground_state": {"method": "r²SCAN", "program": "dft", "energy_above_hull_meV_per_atom": 55, "magnetic_order": "none"}, "notes_on_the_results": {"notes": ["By Löwdin's projections in the DFT code, Pt's d orbitals hold 9.02 electrons, and dxy + dx²−y² − (dxz + dyz)/2 − dz² is +0.04, with z along the axis of Vzz. These counts move charge from anions to cations, so they compare only between sites with like neighbours, and to about 0.03 electron. A positive imbalance makes Vzz more positive, but uneven p orbitals, which aren't counted, often outweigh it.", "The gradient at Pt is what is left of large parts that cancel.", "At Y and Ga, a coarser mesh of k-points may change the gradient by up to a quarter, or by 0.04 × 10²¹ V/m² where it is small.", "The remaining notes are on the crystal's structure and ground state.", "Another structure of this formula, one from Alexandria in space group P4/nmm, lies 49 meV per atom below the crystal."]}, "run_times": {"this_property": ["r²SCAN single point with electric field gradients (5 atoms, 4,608 k-points): 24 s on 4 vCPUs (Intel Xeon).", "r²SCAN single point with electric field gradients on a coarser k-mesh as a check (5 atoms, 2,048 k-points): 14 s on 4 vCPUs (Intel Xeon).", "r²SCAN single point (5 atoms, 972 k-points): 14 s on 4 vCPUs (AMD EPYC).", "Together these used 3.5 vCPU-minutes."]}}